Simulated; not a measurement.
{"property": "formation energy and charge levels of a defect in a 2D semiconductor or insulator", "host": "monolayer PdS₂ (pentagonal)", "formula": "PdS2", "defect": "Nb on a site of Pd", "symbol": "Nb_Pd", "series": ["Atoms on a site of Pd, in monolayer PdS₂, with what is put in changing", "Monolayers with Nb on the site of a cation, with the host changing"], "method": "Plane-wave PAW DFT in our DFT code, on a free-standing monolayer that repeats only in its plane, with no symmetry and no vibrations. r²SCAN+rVV10 made 89 rough relaxations in a cell of 48 sites at one k-point, from different sites, remade bonds, random moves and net spins, and from the lowest neutral shapes among 120 relaxations in a learned potential. The search had no starts from the learned potential PET-MAD. In 3,051 other cases its starts gave a neutral form over 0.1 eV (4% of a typical gap) below the other first starts' in 1.0%, and such a form of another defect in 2.4%. That test covered only neutral states. r²SCAN+rVV10 relaxed the lowest few at each charge in the main cell of 72 sites at Γ, and HSE06, which has no dispersion here, relaxed the lowest few of those, and each charge's shape at the next. r²SCAN+rVV10 also tried HSE06's lowest. rev-vdW-DF2 relaxed only r²SCAN+rVV10's lowest, or failing that HSE06's. Each of these three functionals has its own lattice, which is held. Forces were brought under 0.025 eV/Å. The charges from −2 to +2 were tried. The screened hybrid is a single point on HSE06's structure. It is r²SCAN with a share of exact exchange that follows the sheet's calculated screening, from 7% at short range to 100% at long range. Spin–orbit coupling is only in the values that name it, which are single points with any moment along the normal. Each listed charge's lowest state in the main cell was tested by our DFT code's search for lower electronic states. A charged cell is corrected to a lone defect by our own form of the dielectric-slab correction (after Komsa and others, Phys. Rev. X 4, 031044), with r²SCAN+rVV10's static polarisabilities and the far atoms' potentials. The large cell has 180 sites.", "lab_check_and_known_error": "This kind missed its lab check for levels, sites and ionisation energies, and passed it for the type of doping. The levels were measured by tunnelling in Mo and W dichalcogenides on substrates, while these sheets are free, and are themselves uncertain by 0.1 to 0.35 eV. With spin–orbit shifts added, HSE06's one-electron levels missed 21 measured depths by 0.30 eV on average (14% of the gap, against a mark of 10%), mostly by being shallower, and ordered 87% of clearly different pairs rightly. Its charge transition levels missed 12 by 0.29 eV (15%), the screened hybrid's by 0.27 (14%), and both ordered only 55% rightly. HSE06 had the measured type of doping in 24 of 26 cases, and the site, shape or spin in 10 of 14, some of them measured on thicker crystals, and two hosts' ionisation energies missed by 3% on average. Before doubtful measurements were set aside those were 25 of 29, 10 of 15 and, for three hosts, 6%. No formation energy was checked against a measurement. In r²SCAN+rVV10, and mostly in Mo and W dichalcogenides, a cell about twice as large moved formation energies and levels by 0.02 eV on average (under 1% of the mean energy or gap), though a shallow carrier's can move by 0.2. In that functional VASP repeated 49 formation energies to 0.02 eV on average (0.7% of their mean size), and 99 levels to under 0.01 eV (0.3% of the gap). In 59 cases from across this kind, a search with three times the starts found an HSE06 state that was over 0.1 eV lower (4% of a typical gap) at 10 of 195 charges, by up to 0.85 eV, though at none in a Mo or W dichalcogenide.", "definitions": "A defect counts as named while its guests stay near their sites and no other atom leaves its own by most of a bond. Other defects of the same atoms, such as swaps, weren't searched in full. Charge transition levels are thermodynamic, between the lowest shapes and spins found at each charge, and include the weakly screened energy of charging a sheet in vacuum. Of the band gaps, only the screened hybrid's and G₀W₀'s have that energy too, so a level just beyond another method's edge (a negative depth) can be inside a free sheet's gap. The screened hybrid's depths can be a few tenths of an eV too large, as its gap is mostly wider than G₀W₀'s and lacks spin–orbit coupling. A substrate or a dielectric would narrow the gap, and make donors and acceptors shallower. A carrier spreads over the cell if its mean weight on the outer half of the atoms is over 60% of that on all. A charge that is only such a carrier isn't counted, and a method that doesn't hold a charge has no value for its levels. A defect that is positive at mid-gap acts as a donor, and one that is negative as an acceptor, while a neutral one may still be a deep trap. There two charges are given where a level lies within 0.1 eV, and a neutral defect's spread carrier counts as given up. The screening length is 2π times the in-plane polarisability. One-electron levels are Kohn–Sham eigenvalues above that method's valence band, aligned by the far atoms with no charge correction. They're among the ten bands on either side of the last filled one, less those that spread over the cell. Without spin or spin–orbit coupling each holds two electrons. HSE06's solid reservoirs have r²SCAN+rVV10's cells, which are scaled to its own minimum unless they hold layers, chains or molecules. In a limit that is rich in one of the host's elements, the monolayer sets the other's, and no further compound is considered. A method in which the monolayer is unstable against its elements has no such limits. Heights count from the bent sheet, and nearest atoms are in Å from the defect's middle, with z along the normal. Moments are Hirshfeld's. A small v is a vacancy.", "notes": ["HSE06 suits metals poorly, so its formation energies that rest on metallic Pd are less sure, though the levels don't rest on that. In HSE06, r²SCAN+rVV10 and rev-vdW-DF2 that metal has a cohesion of about 3.0, 4.4 and 4.0 eV an atom.", "At the charge +2, r²SCAN+rVV10 didn't hold a further hole at the defect.", "In HSE06 the level to the charge -2 lies well inside the conduction band, and isn't listed."], "host_values": {"lattice_constants_Å": {"HSE06": [5.427, 5.524], "r²SCAN+rVV10": [5.407, 5.526], "rev-vdW-DF2": [5.435, 5.551]}, "bonds_in_HSE06_Å": {"S–S": [2.08], "Pd–S": [2.31, 2.32]}, "band_gap_eV": {"HSE06": 2.19, "screened hybrid": 2.76, "r²SCAN+rVV10": 1.44, "rev-vdW-DF2": 1.3, "r²SCAN+rVV10 with spin–orbit coupling": 1.41, "G₀W₀ from r²SCAN, on HSE06's structure": 2.49}, "valence_band_from_the_vacuum_eV": {"HSE06": -6.2, "screened hybrid": -6.53, "r²SCAN+rVV10": -5.75, "rev-vdW-DF2": -5.78, "r²SCAN+rVV10 with spin–orbit coupling": -5.75}, "static_screening_length_in_r²SCAN+rVV10_Å": 24.8, "formation_energy_eV_per_formula_unit": {"HSE06": -1.29, "r²SCAN+rVV10": -0.65, "rev-vdW-DF2": -0.58}}, "formation_energy_when_neutral_eV": {"from bcc Nb and fcc Pd": {"HSE06": 0.42, "r²SCAN+rVV10": -0.12, "rev-vdW-DF2": 0.06, "r²SCAN+rVV10 in the large cell": -0.15}, "on the two limits": "They are lower bounds, since a guest's own compounds with the host's elements may form first, which can raise them by several eV.", "S-rich, with Nb from bcc Nb": {"HSE06": -0.87, "r²SCAN+rVV10": -0.77, "rev-vdW-DF2": -0.52}, "Pd-rich, with Nb from bcc Nb": {"HSE06": 0.42, "r²SCAN+rVV10": -0.12, "rev-vdW-DF2": 0.06}}, "charge_with_the_Fermi_level_at_mid_gap": {"HSE06": "0", "screened hybrid": "0", "r²SCAN+rVV10": "0", "rev-vdW-DF2": "0"}, "charges_stable_within_the_gap": {"HSE06": [1, 0, -1], "screened hybrid": [1, 0, -1]}, "charge_transition_levels": [{"transition": "(+1/0)", "from_the_vacuum_eV": {"HSE06": -5.74, "screened hybrid": -5.75, "r²SCAN+rVV10": -5.63, "rev-vdW-DF2": -5.66, "r²SCAN+rVV10 with spin–orbit coupling": -5.63, "r²SCAN+rVV10 in the large cell": -5.63}, "above_the_valence_band_eV": {"HSE06": 0.46, "screened hybrid": 0.77, "r²SCAN+rVV10": 0.13, "rev-vdW-DF2": 0.12, "r²SCAN+rVV10 with spin–orbit coupling": 0.12, "r²SCAN+rVV10 in the large cell": 0.13}, "below_the_conduction_band_eV": {"HSE06": 1.73, "screened hybrid": 1.98, "r²SCAN+rVV10": 1.31, "rev-vdW-DF2": 1.18, "r²SCAN+rVV10 with spin–orbit coupling": 1.3, "r²SCAN+rVV10 in the large cell": 1.31}}, {"transition": "(0/-1)", "from_the_vacuum_eV": {"HSE06": -4.19, "screened hybrid": -4.37, "r²SCAN+rVV10": -4.39, "rev-vdW-DF2": -4.63, "r²SCAN+rVV10 with spin–orbit coupling": -4.39, "r²SCAN+rVV10 in the large cell": -4.36}, "above_the_valence_band_eV": {"HSE06": 2.02, "screened hybrid": 2.16, "r²SCAN+rVV10": 1.36, "rev-vdW-DF2": 1.15, "r²SCAN+rVV10 with spin–orbit coupling": 1.35, "r²SCAN+rVV10 in the large cell": 1.39}, "below_the_conduction_band_eV": {"HSE06": 0.17, "screened hybrid": 0.6, "r²SCAN+rVV10": 0.08, "rev-vdW-DF2": 0.15, "r²SCAN+rVV10 with spin–orbit coupling": 0.06, "r²SCAN+rVV10 in the large cell": 0.04}}], "agreement_of_the_methods": "HSE06, r²SCAN+rVV10 and rev-vdW-DF2 disagree on the sign of the formation energy from the elements, and span 0.54 eV, or 129% of the largest. HSE06, screened hybrid, r²SCAN+rVV10 and rev-vdW-DF2 agree on its charge at mid-gap. From the vacuum, the 4 functionals' (+1/0) levels span 0.12 eV, or 5% of HSE06's gap. From the vacuum, the 4 functionals' (0/-1) levels span 0.44 eV, or 20% of HSE06's gap.", "states": [{"charge": 1, "method": "HSE06", "net_spin_μB": 0, "structure": "One S lies 1.20 Å outwards and 0.52 Å sideways from a site of S, with 1 Nb at 2.16 Å and 1 Pd at 2.50 Å. From it, that site's other neighbours are 1 S at 3.42 Å. One Nb lies 0.07 Å along the normal and 0.91 Å sideways from a site of Pd, with 5 S at 2.16, 2.37, 2.45, 2.56 and 2.86 Å and 2 Pd at 3.26 and 3.29 Å. Those two sites are 2.32 Å apart. The sheet bends by 0.5 Å across the cell.", "Bader_charges_e": ["S -0.52", "Nb +1.90"], "one_electron_levels_in_the_gap_eV": {"HSE06": ["1.32: empty, 43% on S, 38% on Nb, 19% on Pd", "1.72: empty, 46% on S, 33% on Pd, 21% on Nb", "1.88: empty, 48% on S, 30% on Nb, 21% on Pd", "2.10: empty, 54% on S, 40% on Pd, 6% on Nb"], "r²SCAN+rVV10 with spin–orbit coupling": ["0.68 (×2): empty", "1.05 (×2): empty", "1.22 (×2): empty", "1.36 (×2): empty"]}, "charge_correction_eV": 0.71, "nearest_atoms": ["S -0.12 -0.40 2.05", "Nb 0.68 0.52 0.26", "S 3.41 1.12 -0.36", "S -1.37 1.05 -0.79", "S 1.92 -1.62 -0.39", "Pd -0.99 -2.29 0.64", "S 0.95 2.79 1.15", "S 1.16 -3.02 0.95", "S -3.09 -1.71 -0.22", "Pd -3.67 0.48 -0.01", "Pd -1.07 3.26 0.07", "S 4.74 -0.15 0.63", "S 2.07 3.83 -0.29"]}, {"charge": 0, "method": "HSE06", "net_spin_μB": 1, "structure": "One S lies 1.10 Å outwards and 0.43 Å sideways from a site of S, with 1 Nb at 2.22 Å and 1 Pd at 2.37 Å. From it, that site's other neighbours are 1 S at 3.37 Å. One Nb lies 0.06 Å along the normal and 0.96 Å sideways from a site of Pd, with 5 S at 2.22, 2.41 (×2), 2.62 and 2.95 Å and 2 Pd at 3.25 and 3.36 Å. Those two sites are 2.32 Å apart. The sheet bends by 0.4 Å across the cell.", "largest_moments_μB": ["Nb 0.72", "S 0.05", "Pd 0.05"], "Bader_charges_e": ["S -0.59", "Nb +1.77"], "one_electron_levels_in_the_gap_eV": {"HSE06": ["0.60: up, filled, 45% on S, 41% on Nb, 14% on Pd", "2.03: up, empty, 48% on S, 40% on Pd, 12% on Nb", "2.03: down, empty, 51% on S, 34% on Pd, 15% on Nb", "2.10: down, empty, 47% on S, 42% on Pd, 11% on Nb"], "r²SCAN+rVV10 with spin–orbit coupling": ["0.52: filled", "1.22: empty", "1.26: empty", "1.31: empty"]}, "nearest_atoms": ["S -0.49 -0.51 1.99", "Nb 0.49 0.51 0.28", "S 3.31 1.09 -0.36", "S -1.60 1.09 -0.76", "S 1.80 -1.69 -0.25", "Pd -1.17 -2.38 0.71", "S 0.82 2.75 1.10", "S -3.20 -1.72 -0.21", "S 0.99 -3.07 1.10", "Pd -3.82 0.46 0.03", "Pd -1.23 3.27 0.10", "S 4.62 -0.14 0.70", "S 1.92 3.82 -0.36"], "next_states_found": [{"higher_by_eV": {"HSE06": 0.06}, "net_spin_μB": 1, "structure": "One S lies 1.63 Å inwards and 0.19 Å sideways from a site of S, with 1 S at 2.06 Å, 1 Pd at 2.36 Å and 1 Nb at 2.49 Å. One S lies 1.12 Å outwards and 0.95 Å sideways from a site of S, with 1 Nb at 2.19 Å and 1 Pd at 2.45 Å. From it, that site's other neighbours are 1 S at 3.50 Å. One Nb lies 0.09 Å along the normal and 0.84 Å sideways from a site of Pd, with 5 S at 2.19, 2.49, 2.52, 2.54 and 2.75 Å and 2 Pd at 3.15 and 3.54 Å. The sheet bends by 0.5 Å across the cell."}]}, {"charge": -1, "method": "HSE06", "net_spin_μB": 0, "structure": "One S lies 1.32 Å outwards and 0.46 Å sideways from a site of S, with 1 Nb at 2.20 Å and 1 Pd at 2.39 Å. From it, that site's other neighbours are 1 S at 3.55 Å. One Nb lies 0.38 Å inwards and 0.89 Å sideways from a site of S, with 4 S at 2.20, 2.24, 2.34 and 2.64 Å and 2 Pd at 3.05 and 3.07 Å. A site of Pd is empty, and around it S–S is 3.31 and 3.63 Å, against 3.18 and 3.37 Å in the perfect sheet. Those two sites are 2.32 Å apart. The sheet bends by 0.4 Å across the cell.", "Bader_charges_e": ["S -0.62", "Nb +1.76"], "one_electron_levels_in_the_gap_eV": {"HSE06": ["0.42: filled, 76% on S, 22% on Pd", "0.94: filled, 58% on S, 23% on Nb, 19% on Pd"], "r²SCAN+rVV10 with spin–orbit coupling": ["0.33 (×2): filled", "0.66 (×2): filled"]}, "charge_correction_eV": 0.75, "nearest_atoms": ["S -0.88 -0.59 2.16", "Nb 0.05 0.35 0.41", "S 1.81 -1.56 -0.07", "S -1.80 0.97 -0.89", "S 0.80 2.38 1.00", "Pd -1.25 -2.42 0.67", "S 3.67 1.08 -0.80", "Pd -1.21 3.09 -0.03", "S -3.27 -1.78 -0.28", "S 0.93 -3.04 1.11", "S 4.74 -0.05 0.55", "Pd -3.91 0.40 0.03", "S 2.07 3.78 -0.62"], "next_states_found": [{"higher_by_eV": {"HSE06": 0.27}, "net_spin_μB": 2, "structure": "One S lies 1.10 Å outwards and 0.41 Å sideways from a site of S, with 1 Nb at 2.23 Å and 1 Pd at 2.35 Å. From it, that site's other neighbours are 1 S at 3.37 Å. One Nb lies 0.06 Å along the normal and 1.00 Å sideways from a site of Pd, with 5 S at 2.23, 2.35, 2.39, 2.67 and 3.04 Å and 2 Pd at 3.03 and 3.43 Å. Those two sites are 2.31 Å apart. The sheet bends by 0.5 Å across the cell."}]}], "lowest_neutral_shapes_of_the_search": [{"method": "r²SCAN+rVV10, roughly, in the small cell", "above_the_lowest_eV": 0.0, "net_spin_μB": 1, "structure": "One S lies 1.10 Å outwards and 0.40 Å sideways from a site of S, with 1 Nb at 2.22 Å and 1 Pd at 2.37 Å. From it, that site's other neighbours are 1 S at 3.40 Å. One Nb lies 0.07 Å along the normal and 0.99 Å sideways from a site of Pd, with 5 S at 2.22, 2.40 (×2), 2.61 and 2.99 Å and 2 Pd at 3.21 and 3.35 Å. Those two sites are 2.33 Å apart. The sheet bends by 0.3 Å across the cell."}, {"method": "r²SCAN+rVV10, roughly, in the small cell", "above_the_lowest_eV": 0.05, "net_spin_μB": 1, "structure": "One S lies 1.68 Å inwards and 0.20 Å sideways from a site of S, with 1 S at 2.07 Å, 1 Pd at 2.35 Å and 1 Nb at 2.48 Å. One S lies 1.10 Å outwards and 0.97 Å sideways from a site of S, with 1 Nb at 2.20 Å and 1 Pd at 2.44 Å. From it, that site's other neighbours are 1 S at 3.51 Å. One Nb lies 0.12 Å along the normal and 0.83 Å sideways from a site of Pd, with 5 S at 2.20, 2.48, 2.51, 2.55 and 2.72 Å and 2 Pd at 3.14 and 3.52 Å. The sheet bends by 0.5 Å across the cell."}, {"method": "r²SCAN+rVV10, roughly, in the small cell", "above_the_lowest_eV": 1.37, "net_spin_μB": 3, "structure": "One Nb lies 0.39 Å along the normal and 0.35 Å sideways from a site of Pd, with 5 S at 2.41, 2.46, 2.51, 2.54 and 2.86 Å and 1 Pd at 3.55 Å. The sheet bends by 0.3 Å across the cell."}], "run_times": ["r²SCAN+rVV10 single point in our DFT code (48 atoms): 17 s on 4 vCPUs (AMD EPYC).", "r²SCAN+rVV10 rough relaxations of the search, up to eight in turn, in our DFT code, 21 runs (48 atoms): 66 to 1,408 s each on 4 vCPUs (AMD EPYC 9755).", "relaxations with a learned potential, and not DFT (48 atoms): 3 s on one shared H100.", "r²SCAN+rVV10 single point in our DFT code, 6 runs (72 atoms): 18 to 96 s each on 16 vCPUs (AMD EPYC, AMD EPYC 9755).", "r²SCAN+rVV10 relaxation in our DFT code, 11 runs (72 atoms): 85 to 364 s each on 16 vCPUs (AMD EPYC 9755, Intel Xeon 6975P-C).", "HSE06 single point in our DFT code (72 atoms): 10 s on one H200.", "HSE06 relaxation in our DFT code, 13 runs (72 atoms): 12 to 35 s each on one H100.", "HSE06 search for a lower electronic state in our DFT code, 5 runs (72 atoms): 23 to 49 s each on one H100.", "r²SCAN+rVV10 search for a lower electronic state in our DFT code, 5 runs (72 atoms): 185 to 527 s each on 16 vCPUs (AMD EPYC 9755, Intel Xeon 6975P-C).", "screened hybrid single point in our DFT code (72 atoms): 20 s on one H100.", "screened hybrid single point with a search for a lower electronic state in our DFT code, 4 runs (72 atoms): 32 to 66 s each on one H100.", "rev-vdW-DF2 single point in our DFT code (72 atoms): 16 s on 16 vCPUs (AMD EPYC).", "rev-vdW-DF2 relaxation with a search for a lower electronic state in our DFT code, 4 runs (72 atoms): 71 to 218 s each on 16 vCPUs (AMD EPYC 9755).", "r²SCAN+rVV10 spin–orbit single point in our DFT code (72 atoms): 13 s on one H100.", "r²SCAN+rVV10 spin–orbit single point with a search for a lower electronic state in our DFT code, 4 runs (72 atoms): 18 to 45 s each on one H100.", "r²SCAN+rVV10 single point in our DFT code (180 atoms): 10 s on one H200.", "r²SCAN+rVV10 relaxation in our DFT code, 4 runs (180 atoms): 20 to 52 s each on one H100."]}